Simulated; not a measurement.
{"material": "amorphous As₂₄Sb₂₄Te₂₉Se₂₃", "nominal_atomic_percent": {"As": 24.0, "Sb": 24.0, "Se": 23.0, "Te": 29.0}, "how_its_cells_were_made": "A learned potential (a NEP) cooled 6 melts of about 100 atoms (starting temperature 1200 K) at 0.7 K/ps, under 0.3 GPa, and another, PET-MAD, annealed them. VASP, in r²SCAN+rVV10 without spin, then relaxed each glass's atoms and volume at 0 K. The melts were cooled under a load, which was chosen to bring six trial glasses near their measured densities. So fast a quench leaves more disorder than a real glass has, and the composition may really crystallise or unmix.", "cells": 6, "density": {"method": "The volume that VASP's r²SCAN+rVV10 gave after the learned potential's quench.", "known_error": "It was about 4% under the measured density in 32 chalcogenide glasses and films.", "g_per_cm3": 5.38}, "thermal_conductivity": {"method": "Calculated by the harmonic theory of Allen and Feldman, in r²SCAN+rVV10 without spin, by our plane-wave PAW DFT code. That relaxed each cell's atoms again at its volume, to 0.003 eV/Å, and found its force constants by perturbation theory, at 300 eV and Γ. They were interpolated to 4×4×4 wavevectors, with the long-ranged forces of the Born charges. A mode's diffusivity sums its couplings to the others by the heat flux, and we gave that sum's delta function a Gaussian's standard deviation of 0.31 to 0.32 meV, which is four spacings of the lower half of the modes. The modes have Bose–Einstein statistics, and the structure is frozen at every temperature. Anharmonicity, the long free paths of sound waves, any electrons' heat and a film's interfaces are left out.", "known_error": "It usually reads low, and it failed its check on changes. For about 35 chalcogenide glasses and films at room temperature, it gave a median of about 0.75 of the measured value, and 0.6 to 1.15 for eight in ten. Most bulk selenides read about 0.7, as did Ge₂Sb₂Te₅, the best-measured film, while one laboratory's films and two Te-rich glasses mostly read high. It followed the changes among bulk Ge–Ga–Se glasses, but among like tellurides it did worse than assuming none. Other temperatures are unchecked, and many such glasses soften or crystallise below 600 K.", "numerical_tests": "In tests on about ten chalcogenide cells, another k-point moved the value at 300 K by up to 4%, and the recommended 500 eV by about 1% at most. Leaving out the Born charges' forces lowered it by 2 to 6%. VASP's force constants, with our own sum, gave 7% more in one cell. Twice the atoms moved GeSe₂'s by −1 ± 3%.", "cautions": ["Some of these results are doubtful; see the notes after them."], "at_300_k_w_per_m_k": 0.148, "its_standard_error_over_the_cells": 0.005, "by_cell_at_300_k_w_per_m_k": {"1": 0.162, "2": 0.14, "3": 0.15, "4": 0.142, "5": 0.133, "6": 0.159}, "thermal_diffusivity_at_300_k_mm2_per_s": 0.116, "by_temperature_w_per_m_k": {"100 K": 0.137, "150 K": 0.143, "200 K": 0.146, "250 K": 0.147, "300 K": 0.148, "400 K": 0.148, "500 K": 0.149, "600 K": 0.149}, "notes_on_the_results": {"cautions": ["In cell 3, some interpolated modes away from Γ are imaginary, and are left out.", "Cell 1: It had an imaginary mode of 2.6 cm⁻¹ at Γ, and was pushed along that and relaxed again."]}}, "minimum_thermal_conductivity": {"method": "Cahill and Pohl's formula, for comparison, with the speeds of sound from Voigt's averages of VASP's r²SCAN+rVV10 elastic constants. For those a learned potential proposed how the ions follow a strain.", "known_error": "It reads high. For about 35 chalcogenides, the value at 300 K was a median 1.3 times the measured one, and 1.1 to 2.1 for eight in ten. Such cells' Young's moduli average about 14% under the measured ones, so the speeds are probably a little low.", "longitudinal_and_transverse_speeds_km_per_s": [2.25, 1.19], "at_300_k_w_per_m_k": 0.25, "at_high_temperature_w_per_m_k": 0.26}, "thermodynamics": {"method": "Our harmonic sums over the same r²SCAN+rVV10 modes of our DFT code, at constant volume.", "known_error": "They weren't checked against measurements. They leave out anharmonicity, expansion, the glass transition and the configurational entropy.", "heat_capacity_j_per_g_k": {"100 K": 0.19, "150 K": 0.215, "200 K": 0.227, "250 K": 0.232, "300 K": 0.236, "400 K": 0.239, "500 K": 0.241, "600 K": 0.242}, "vibrational_entropy_at_300_k_j_per_k_and_mole_of_atoms": 46.1, "zero_point_energy_mev_per_atom": 21.1}, "vibrations": {"method": "Our sums over the same harmonic r²SCAN+rVV10 modes and Allen–Feldman diffusivities of our DFT code, with the cells pooled. A participation ratio is 1 where all atoms share a mode's energy equally.", "known_error": "They weren't checked against measurements. In four cells of various glasses, VASP's wavenumbers agreed within about 5 cm⁻¹ (root mean square). So small a cell describes the lowest band poorly, and overstates a localised mode's participation ratio.", "columns": ["per cent of the modes", "their mean diffusivity in mm²/s", "per cent of the conductivity at 300 K", "their mean participation ratio at Γ", "per cent of the infrared intensity at Γ, by the Born charges of every cell"], "by_wavenumber_per_cm": {"0 to 20": [3.1, 0.463, 12.8, 0.4, 0.6], "20 to 40": [11.1, 0.274, 26.9, 0.47, 3.2], "40 to 60": [13.8, 0.188, 23.0, 0.47, 5.6], "60 to 80": [13.4, 0.136, 16.0, 0.44, 8.9], "80 to 100": [10.8, 0.097, 9.2, 0.36, 9.1], "100 to 120": [6.2, 0.052, 2.8, 0.22, 9.1], "120 to 140": [5.1, 0.039, 1.7, 0.13, 13.4], "140 to 160": [6.3, 0.036, 1.9, 0.14, 12.4], "160 to 180": [6.8, 0.034, 1.9, 0.14, 13.1], "180 to 200": [8.0, 0.031, 2.1, 0.15, 11.5], "200 to 220": [7.6, 0.019, 1.1, 0.11, 6.4], "220 to 240": [4.4, 0.008, 0.3, 0.07, 3.7], "240 to 260": [3.0, 0.005, 0.1, 0.06, 2.8], "260 to 280": [0.3, 0.0, 0.0, 0.03, 0.3]}}, "dielectric_response": {"method": "Perturbation theory in r²SCAN+rVV10 by our DFT code, on one shifted k-point, with the ions' part from the harmonic modes at Γ. One soft mode can dominate that part in a cell, so these are medians over every cell.", "known_error": "These weren't checked against measurements, and defect levels in a quenched cell's gap can inflate them. In 99 chalcogenide cells the electronic constant was a median 6% above that of a method in VASP, and the static one 9%. In every cell, the program warned that the k-points may be too few for this response.", "electronic_dielectric_constant": 14.8, "static_dielectric_constant": 28.4, "mean_born_charges_e": {"As": 0.74, "Sb": 3.04, "Se": -2.09, "Te": -1.49}}, "run_times": ["r²SCAN+rVV10 relaxation, perturbation theory with a field and Allen–Feldman sums in our DFT code, 6 runs (100 atoms): 1,076 to 3,149 s each on 16 vCPUs (AMD EPYC)."]}